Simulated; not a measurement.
{"formula": "KFeF3", "space_group": "Cmmm", "property": "electric field gradients and quadrupole couplings", "method": {"name": "r²SCAN+U (U = 2.5 eV on Fe)", "program": "dft", "known_error": "In our tests on 74 crystals, none a known magnet or with a U, 83 quadrupole couplings lay typically 10% from the measured ones, but small ones can be far off, and in four salts with nearly degenerate d orbitals Fe's Mössbauer splittings were mostly 1.6 to 3 times too large."}, "notes": ["The gradients are for atoms at rest. Vzz is the tensor's principal value of largest size. A coupling is the size of eQVzz/h, for the isotope's tabulated quadrupole moment Q (Stone, IAEA, INDC(NDS)-0833, 2021). A site's number counts its element's sites in the structure's order.", "The gradients are those of the magnetic state, whose order, uneven filling of the orbitals or slight distortion can give a site a gradient or an asymmetry that the structure's symmetry forbids. Where it makes a site's atoms differ, the largest is given. An NQR line leaves out the hyperfine field of that order, which would split it.", "The remaining notes are on the crystal's structure and ground state.", "In our tests on five chlorides and bromides, the gap in r²SCAN with a U was up to 1.5 eV too narrow. We have tested no fluoride, whose gap may be several eV too narrow.", "r²SCAN+U can choose the wrong magnetic order, or give one to a crystal that really has none.", "With a U, an order of the d orbitals can distort a crystal far more than it really does."], "caution": "The crystal's structure or ground state is in some doubt; see the notes after the results.", "structure": {"cell": {"a": 5.673, "b": 5.9, "c": 4.172}, "sites": [["K", "2a", 0, 0, 0], ["Fe", "2c", 0.5, 0, 0.5], ["F", "2b", 0.5, 0, 0], ["F", "4f", 0.25, 0.25, 0.5]], "relaxed_in": "r²SCAN+U (U = 2.5 eV on Fe)", "starting_structure": "a measured one from the Crystallography Open Database"}, "values": {"sites": {"K": {"Vzz_1e21_V_per_m2": -0.52, "asymmetry": 0.05, "Vzz_axis": "along a (towards a neighbouring F)", "isotope": "39K", "quadrupole_coupling_size_MHz": 0.763, "highest_NQR_line_MHz": 0.382}, "Fe": {"Vzz_1e21_V_per_m2": 20.7, "asymmetry": 0.04}, "F1": {"Vzz_1e21_V_per_m2": 7.21, "asymmetry": 0.31}, "F2": {"Vzz_1e21_V_per_m2": 7.48, "asymmetry": 0.15}}}, "ground_state": {"method": "r²SCAN+U", "program": "dft", "energy_above_hull_meV_per_atom": 0, "magnetic_order": "antiferromagnetic"}, "notes_on_the_results": {"notes": ["The remaining notes are on the crystal's structure and ground state.", "The crystal's relaxation began in space group Pm-3m with 5 atoms in the primitive cell, and didn't keep that symmetry.", "The electrons with a U may settle in several states, and this is the lowest that a search found in this cell."]}, "run_times": {"this_property": ["r²SCAN+U single point with electric field gradients (10 atoms, 300 k-points, spin-polarised): 36 s on 4 vCPUs (AMD EPYC)."]}}